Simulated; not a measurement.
{"formula": "Pd3Cu2Au7", "space_group": "Fmmm", "property": "Bader charges", "method": {"name": "r²SCAN, with Bader's analysis of the density", "program": "our DFT code", "known_error": "In our tests on over 100 crystals, our DFT code's and VASP's mean charges of an element differed by 0.01 e in the median, and by about 0.3 e at most, in perchlorates, where our DFT code's match a calculation with all the electrons."}, "notes": ["Sites are numbered by element in the order of the structure's list, and are given only where an element's atoms differ by 0.05 e or more.", "A Bader charge is not an oxidation state: in a salt it's usually smaller, and in an alloy it also counts how the atoms share the space.", "Our own script averages the atoms' charges, and gives any maximum of the density on a bond between two like atoms of a non-metal or metalloid to those atoms.", "Electrons between the atoms, as in an electride, count as an atom's unless the density has a maximum there.", "The values leave out spin–orbit coupling."], "values": {"mean_charges_e": {"Pd": 0.03, "Cu": 0.41, "Au": -0.13}, "charges_of_unlike_sites_e": {"Au1": -0.03, "Au2": -0.19, "Au3": -0.12}, "mean_basin_volumes_Å3": {"Pd": 15.3, "Cu": 11.4, "Au": 17.5}}, "structure": {"cell": {"a": 5.716, "b": 7.701, "c": 17.366}, "sites": [["Pd", "4a", 0, 0, 0], ["Pd", "8i", 0, 0, 0.3303], ["Cu", "8i", 0, 0, 0.1679], ["Au", "4b", 0, 0, 0.5], ["Au", "8f", 0.25, 0.25, 0.25], ["Au", "16j", 0.25, 0.25, 0.0871]], "relaxed_in": "r²SCAN", "starting_structure": "a calculated one from the Alexandria database"}, "ground_state": {"method": "r²SCAN", "program": "our DFT code", "energy_above_hull_meV_per_atom": 19, "magnetic_order": "none"}, "notes_on_the_results": {"notes": ["The remaining notes are on the crystal's structure and ground state.", "The crystal's relaxation began in space group C2/m with 12 atoms in the primitive cell, and ended within 0.03 Å of the higher symmetry of space group Fmmm."]}, "run_times": {"this_property": ["Our DFT code, r²SCAN single point with Bader charges (12 atoms, 576 k-points): 24 s on 16 vCPUs (AMD EPYC)."]}}